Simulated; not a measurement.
{"formula": "(NH4)3Al2(PO4)3", "space_group": "C2/c", "property": "electric field gradients and quadrupole couplings", "method": {"name": "r²SCAN", "program": "dft", "known_error": "In our tests on 74 crystals, 83 quadrupole couplings of various elements lay typically 10% from the measured ones, and within 25% four times in five, though small ones can be far off."}, "notes": ["The gradients are for atoms at rest. Vzz is the tensor's principal value of largest size. A coupling is the size of eQVzz/h, for the isotope's tabulated quadrupole moment Q (Stone, IAEA, INDC(NDS)-0833, 2021). A site's number counts its element's sites in the structure's order.", "Our tests had no ²H, and no ¹⁴N in a molecule. Where water or a CH₃, NH₃ or NH₄ group turns, a measured coupling is an average, and can be far smaller.", "The remaining notes are on the crystal's structure and ground state.", "The gap in r²SCAN is typically 20 to 30% too narrow, by our tests."], "caution": "Some of these results are doubtful; see the notes after them.", "structure": {"cell": {"a": 13.254, "b": 10.135, "c": 8.917, "beta": 110.62}, "sites": [["N", "4e", 0, 0.1087, 0.25], ["N", "8f", 0.1112, 0.2023, 0.9584], ["H", "8f", 0.0321, 0.1704, 0.9328], ["H", "8f", 0.0414, 0.0453, 0.1985], ["H", "8f", 0.0533, 0.1666, 0.3343], ["H", "8f", 0.1116, 0.2566, 0.8609], ["H", "8f", 0.1372, 0.2626, 0.0571], ["H", "8f", 0.1606, 0.1206, 0.9746], ["Al", "8f", 0.1668, 0.4234, 0.5799], ["P", "4e", 0, 0.5069, 0.25], ["P", "8f", 0.2079, 0.1214, 0.658], ["O", "8f", 0.0562, 0.4156, 0.3934], ["O", "8f", 0.0784, 0.402, 0.7069], ["O", "8f", 0.0921, 0.0921, 0.6417], ["O", "8f", 0.2122, 0.4208, 0.1758], ["O", "8f", 0.2298, 0.2701, 0.6531], ["O", "8f", 0.2326, 0.0478, 0.5243]], "relaxed_in": "r²SCAN", "starting_structure": "a measured one from the Crystallography Open Database"}, "values": {"sites": {"N1": {"Vzz_1e21_V_per_m2": -1.72, "asymmetry": 0.8, "isotope": "14N", "quadrupole_coupling_size_MHz": 0.85, "highest_NQR_line_MHz": 0.808}, "N2": {"Vzz_1e21_V_per_m2": -0.71, "asymmetry": 0.45, "isotope": "14N", "quadrupole_coupling_size_MHz": 0.353, "highest_NQR_line_MHz": 0.304}, "H1": {"Vzz_1e21_V_per_m2": 2.36, "asymmetry": 0.02, "isotope": "2H", "quadrupole_coupling_size_MHz": 0.163, "highest_NQR_line_MHz": 0.123}, "H2": {"Vzz_1e21_V_per_m2": 2.18, "asymmetry": 0.03, "isotope": "2H", "quadrupole_coupling_size_MHz": 0.15, "highest_NQR_line_MHz": 0.114}, "H3": {"Vzz_1e21_V_per_m2": 3.4, "asymmetry": 0.01, "isotope": "2H", "quadrupole_coupling_size_MHz": 0.235, "highest_NQR_line_MHz": 0.176}, "H4": {"Vzz_1e21_V_per_m2": 2.81, "asymmetry": 0.01, "isotope": "2H", "quadrupole_coupling_size_MHz": 0.194, "highest_NQR_line_MHz": 0.146}, "H5": {"Vzz_1e21_V_per_m2": 2.99, "asymmetry": 0.01, "isotope": "2H", "quadrupole_coupling_size_MHz": 0.206, "highest_NQR_line_MHz": 0.155}, "H6": {"Vzz_1e21_V_per_m2": 2.72, "asymmetry": 0.01, "isotope": "2H", "quadrupole_coupling_size_MHz": 0.188, "highest_NQR_line_MHz": 0.141}, "Al": {"Vzz_1e21_V_per_m2": -0.65, "asymmetry": 0.61, "Vzz_axis": "at 49° to its shortest bond (to O)", "isotope": "27Al", "quadrupole_coupling_size_MHz": 2.31, "highest_NQR_line_MHz": 0.651}, "P1": {"Vzz_1e21_V_per_m2": -1.24, "asymmetry": 0.25}, "P2": {"Vzz_1e21_V_per_m2": -2.01, "asymmetry": 0.62}, "O1": {"Vzz_1e21_V_per_m2": 10.1, "asymmetry": 0.41, "isotope": "17O", "quadrupole_coupling_size_MHz": 6.23, "highest_NQR_line_MHz": 1.81}, "O2": {"Vzz_1e21_V_per_m2": 9.61, "asymmetry": 0.25, "isotope": "17O", "quadrupole_coupling_size_MHz": 5.95, "highest_NQR_line_MHz": 1.76}, "O3": {"Vzz_1e21_V_per_m2": 8.37, "asymmetry": 0.41, "isotope": "17O", "quadrupole_coupling_size_MHz": 5.18, "highest_NQR_line_MHz": 1.51}, "O4": {"Vzz_1e21_V_per_m2": 9.73, "asymmetry": 0.56, "isotope": "17O", "quadrupole_coupling_size_MHz": 6.03, "highest_NQR_line_MHz": 1.72}, "O5": {"Vzz_1e21_V_per_m2": 10.1, "asymmetry": 0.36, "isotope": "17O", "quadrupole_coupling_size_MHz": 6.23, "highest_NQR_line_MHz": 1.82}, "O6": {"Vzz_1e21_V_per_m2": 9.14, "asymmetry": 0.28, "isotope": "17O", "quadrupole_coupling_size_MHz": 5.66, "highest_NQR_line_MHz": 1.67}}}, "ground_state": {"method": "r²SCAN", "program": "dft", "energy_above_hull_meV_per_atom": 0, "magnetic_order": "none"}, "notes_on_the_results": {"notes": ["By Löwdin's projections, Al's p orbital along the axis of Vzz holds 0.39 electrons, and the two across it 0.40 each on average. These counts move charge from anions to cations, so they compare only between sites with like neighbours, and to about 0.03 electron. In our tests an imbalance of under 0.2 electron followed the gradient poorly.", "Where the asymmetry is near 1, Vzz's sign and axis say little."]}, "run_times": {"this_property": ["r²SCAN single point with electric field gradients (64 atoms, 75 k-points): 19 s on 16 vCPUs (AMD EPYC).", "r²SCAN single point (64 atoms, 75 k-points): 31 s on 16 vCPUs (AMD EPYC).", "Together these used 13 vCPU-minutes."]}}